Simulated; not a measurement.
{"formula": "Hf6InN", "space_group": "R-3", "property": "plasma frequency and Fermi velocity", "method": {"name": "r²SCAN", "program": "The DFT code and BoltzTraP2 26.3.1", "known_error": "In our tests on 28 metals, its plasma frequencies missed the measured ones by 13% in the median and were mostly too high, most of all in the magnets Fe and FeSn, at 1.7 and 2.6 times the measured."}, "notes": ["BoltzTraP2 interpolated the bands from 244 irreducible k-points. The sums over the Fermi surface are at 300 K, without spin–orbit coupling. The plasma frequency is Drude's, unscreened. All electrons are taken to have one mean free path λ, which isn't calculated. Correlations that make electrons heavier are left out."], "values": {"plasma_frequency_eV": 2.63, "rms_fermi_velocity_1e5_m_per_s": 2.63, "resistivity_times_mean_free_path_1e-16_ohm_m2": 19.6, "lowest_plasma_frequency_eV": 2.51, "highest_plasma_frequency_eV": 2.85, "resistivity_times_mean_free_path_along_best_axis_1e-16_ohm_m2": 16.0, "resistivity_times_mean_free_path_along_worst_axis_1e-16_ohm_m2": 22.1}, "structure": {"cell": {"a": 8.468, "c": 7.592}, "sites": [["Hf", "18f", 0.0723, 0.2483, 0.6601], ["In", "3a", 0, 0, 0], ["N", "3b", 0, 0, 0.5]], "relaxed_in": "r²SCAN", "starting_structure": "a calculated one from the Alexandria database"}, "ground_state": {"method": "r²SCAN", "program": "dft", "energy_above_hull_meV_per_atom": 67, "magnetic_order": "none"}, "notes_on_the_results": {"notes": ["The plasma frequency is 2.51 eV in the ab plane and 2.85 along c, with a root mean square of 2.63. On their own k-mesh, these sums have 0.75 states per eV and atom at the Fermi level.", "The resistivity times λ is 22.1 × 10⁻¹⁶ Ω m² in the ab plane and 16.0 along c, with a harmonic mean of 19.6."]}, "run_times": {"this_property": ["r²SCAN single point with band energies (8 atoms, 7×7×7 k-mesh, bands at 96 k-points): 25 s on 4 vCPUs (AMD EPYC).", "r²SCAN single point with band energies, 2 runs (8 atoms, 7×7×7 k-mesh): 11 s (bands at 244 k-points) and 27 s (bands at 320 k-points) on 16 vCPUs (AMD EPYC).", "BoltzTraP2, band interpolation and Boltzmann transport, 2 runs (8 atoms, 5 bands): 4 s (96 irreducible k-points) and 5 s (244 irreducible k-points) on 4 vCPUs (Intel Xeon).", "Together these used 12 vCPU-minutes."]}}